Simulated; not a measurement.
{"series": "Ions by the loss of NH3 from InMeₙ(NH3), in the gas", "what_changes": "the number of Me ligands, n", "about": "These values are gathered from the members' own records, and the series may have further members that aren't given here. A pair of members is compared in the methods that have both. The methods disagree on it if two put it in opposite orders, each by more than any stated margin, and it's otherwise too close to tell if one is within that margin. Signs are counted likewise. A percentage is null where the mean size is within the margin. Agreement between methods doesn't show that they're right.", "quantities": [{"quantity": "the threshold at 0 K of dissociative ionisation, in eV", "methods_and_checks": ["A threshold is the least energy that an electron has to bring for the parts at rest, with no barrier or resonance calculated, and a negative one means that the step gives out energy. Single points in PySCF, in a triple-zeta basis with diffuse functions (quadruple zeta for CCSD(T)), on ωB97X-D3(BJ) structures, with a shared spin–orbit shift and, unless the value is vertical, zero-point energy. A member may never have been made. Each ion has the lowest form that any start reached. Other isomers weren't searched for, and may lie lower. The check that follows covers only the members that are marked as within it. On 16 measured thresholds of dissociative ionisation (of halomethanes, three hydrides and three carbonyls), ωB97M-V is off by a mean of 0.25 eV (2.1%), which passes the limit of 3% that was set beforehand, as do its trends."], "members": [{"member": "e⁻ + In(NH3) → In⁺ + NH3 + 2 e⁻", "ωB97M-V": 6.0, "PBE0-D3(BJ)": 6.12, "r²SCAN-D4": 6.23, "B2GP-PLYP-D3(BJ)": 6.0, "CCSD(T)": 5.98}, {"member": "e⁻ + InMe(NH3) → InMe⁺ + NH3 + 2 e⁻", "ωB97M-V": 7.73, "PBE0-D3(BJ)": 7.63, "r²SCAN-D4": 7.62, "B2GP-PLYP-D3(BJ)": 7.64, "CCSD(T)": 7.73}, {"member": "e⁻ + InMe2(NH3) → InMe2⁺ + NH3 + 2 e⁻", "ωB97M-V": 6.32, "PBE0-D3(BJ)": 6.3, "r²SCAN-D4": 6.43, "B2GP-PLYP-D3(BJ)": 6.27, "CCSD(T)": 6.37}, {"member": "e⁻ + InMe3(NH3) → InMe3⁺ + NH3 + 2 e⁻", "ωB97M-V": 8.69, "PBE0-D3(BJ)": 8.51, "r²SCAN-D4": 8.42, "B2GP-PLYP-D3(BJ)": 8.58, "CCSD(T)": 8.73}], "agreement": {"margin": 0.05, "all methods": {"on_each_member's_sign": {"agree": 4, "disagree": 0}, "on_each_pair's_order": {"agree": 6, "disagree": 0}}, "PBE0-D3(BJ) against ωB97M-V": {"on_each_member's_sign": {"agree": 4, "disagree": 0}, "on_each_pair's_order": {"agree": 6, "disagree": 0}, "mean_difference": -0.045, "mean_absolute_difference_as_percent_of_the_mean_size": 1.5, "mean_absolute_difference_in_changes_between_members_as_percent_of_their_mean_size": 10.3}, "r²SCAN-D4 against ωB97M-V": {"on_each_member's_sign": {"agree": 4, "disagree": 0}, "on_each_pair's_order": {"agree": 6, "disagree": 0}, "mean_difference": -0.01, "mean_absolute_difference_as_percent_of_the_mean_size": 2.5, "mean_absolute_difference_in_changes_between_members_as_percent_of_their_mean_size": 18.1}, "B2GP-PLYP-D3(BJ) against ωB97M-V": {"on_each_member's_sign": {"agree": 4, "disagree": 0}, "on_each_pair's_order": {"agree": 6, "disagree": 0}, "mean_difference": -0.0625, "mean_absolute_difference_as_percent_of_the_mean_size": 0.9, "mean_absolute_difference_in_changes_between_members_as_percent_of_their_mean_size": 3.9}, "CCSD(T) against ωB97M-V": {"on_each_member's_sign": {"agree": 4, "disagree": 0}, "on_each_pair's_order": {"agree": 6, "disagree": 0}, "mean_difference": 0.0175, "mean_absolute_difference_as_percent_of_the_mean_size": 0.4, "mean_absolute_difference_in_changes_between_members_as_percent_of_their_mean_size": 2.6}}}, {"quantity": "the threshold at 0 K of dissociative attachment, with the electron on what remains, in eV", "methods_and_checks": ["A threshold is the least energy that an electron has to bring for the parts at rest, with no barrier or resonance calculated, and a negative one means that the step gives out energy. Single points in PySCF, in a triple-zeta basis with diffuse functions (quadruple zeta for CCSD(T)), on ωB97X-D3(BJ) structures, with a shared spin–orbit shift and, unless the value is vertical, zero-point energy. A member may never have been made. Each ion has the lowest form that any start reached. Other isomers weren't searched for, and may lie lower. Thresholds of attachment aren't checked against measurements."], "members": [{"member": "e⁻ + In(NH3) → In⁻ + NH3", "note": "One determinant may give only part of the spin–orbit lowering of the free In⁻, so thresholds that produce it may be too high.", "ωB97M-V": 0.0, "PBE0-D3(BJ)": -0.07, "r²SCAN-D4": -0.13, "B2GP-PLYP-D3(BJ)": 0.04, "CCSD(T)": -0.07}, {"member": "e⁻ + InMe(NH3) → InMe⁻ + NH3", "ωB97M-V": 0.22, "PBE0-D3(BJ)": 0.12, "r²SCAN-D4": 0.07, "B2GP-PLYP-D3(BJ)": 0.21, "CCSD(T)": 0.15}, {"member": "e⁻ + InMe2(NH3) → InMe2⁻ + NH3", "ωB97M-V": -0.73, "PBE0-D3(BJ)": -0.66, "r²SCAN-D4": -0.64, "B2GP-PLYP-D3(BJ)": -0.75, "CCSD(T)": -0.81}, {"member": "e⁻ + InMe3(NH3) → InMe3⁻ + NH3", "ωB97M-V": 0.42, "PBE0-D3(BJ)": 0.37, "r²SCAN-D4": 0.3, "B2GP-PLYP-D3(BJ)": 0.43, "CCSD(T)": 0.37}], "agreement": {"margin": 0.05, "all methods": {"on_each_member's_sign": {"agree": 3, "disagree": 0, "too_close_to_tell": 1}, "on_each_pair's_order": {"agree": 6, "disagree": 0}}, "PBE0-D3(BJ) against ωB97M-V": {"on_each_member's_sign": {"agree": 3, "disagree": 0, "too_close_to_tell": 1}, "on_each_pair's_order": {"agree": 6, "disagree": 0}, "mean_difference": -0.0375, "mean_absolute_difference_as_percent_of_the_mean_size": 21.2, "mean_absolute_difference_in_changes_between_members_as_percent_of_their_mean_size": 14.4}, "r²SCAN-D4 against ωB97M-V": {"on_each_member's_sign": {"agree": 3, "disagree": 0, "too_close_to_tell": 1}, "on_each_pair's_order": {"agree": 6, "disagree": 0}, "mean_difference": -0.0775, "mean_absolute_difference_as_percent_of_the_mean_size": 35.8, "mean_absolute_difference_in_changes_between_members_as_percent_of_their_mean_size": 19.9}, "B2GP-PLYP-D3(BJ) against ωB97M-V": {"on_each_member's_sign": {"agree": 3, "disagree": 0, "too_close_to_tell": 1}, "on_each_pair's_order": {"agree": 6, "disagree": 0}, "mean_difference": 0.005, "mean_absolute_difference_as_percent_of_the_mean_size": 5.8, "mean_absolute_difference_in_changes_between_members_as_percent_of_their_mean_size": 5.4}, "CCSD(T) against ωB97M-V": {"on_each_member's_sign": {"agree": 3, "disagree": 0, "too_close_to_tell": 1}, "on_each_pair's_order": {"agree": 6, "disagree": 0}, "mean_difference": -0.0675, "mean_absolute_difference_as_percent_of_the_mean_size": 19.7, "mean_absolute_difference_in_changes_between_members_as_percent_of_their_mean_size": 2.5}}}]}